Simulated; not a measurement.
{"formula": "NaSi", "space_group": "C2/c", "property": "spin–orbit splittings at the band edges", "method": {"name": "r²SCAN with spin–orbit coupling", "program": "dft", "known_error": "In our tests on 11 semiconductors with no atom heavier than tellurium, r²SCAN's split-off energies were typically 5% under the measured ones (in Carrier and Wei, arXiv:cond-mat/0403409), while its gaps are usually too narrow, and its spin splittings have had only one test against measurement (Sakano et al., arXiv:1205.3005)."}, "notes": ["The bands, and so the gap, were made self-consistent with spin–orbit coupling, with no atom moved.", "The crystal has an inversion, which with time reversal keeps every level twofold, so no band's spins are split.", "Coordinates of k are in the reciprocal axes of the conventional cell.", "The remaining notes are on the crystal's structure and ground state.", "The gap in r²SCAN is typically 20 to 30% too narrow, by our tests."], "values": {"r²SCAN_gap_without_the_coupling_eV": 1.5, "r²SCAN_gap_with_the_coupling_eV": 1.49, "valence_top_at": "near k = (0.21, 0.49, −0.21)", "conduction_bottom_at": "near k = (0, 0.11, 0)", "valence_spin_splitting_meV": 0, "valence_spin_splitting_coefficient_α_eV_Å": 0, "conduction_spin_splitting_meV": 0, "conduction_spin_splitting_coefficient_α_eV_Å": 0}, "structure": {"cell": {"a": 12.096, "b": 6.43, "c": 11.062, "beta": 118.26}, "sites": [["Na", "8f", 0.1348, 0.0907, 0.4563], ["Na", "8f", 0.1455, 0.3358, 0.1439], ["Si", "8f", 0.0644, 0.1973, 0.6912], ["Si", "8f", 0.0951, 0.4557, 0.8583]], "relaxed_in": "r²SCAN", "starting_structure": "a measured one from the Crystallography Open Database"}, "ground_state": {"method": "r²SCAN", "program": "dft", "energy_above_hull_meV_per_atom": 0, "magnetic_order": "none"}, "notes_on_the_results": {"notes": ["Without the coupling, neither edge is a threefold level that lies clear of the other bands, so no split-off energy is given."]}, "run_times": {"this_property": ["r²SCAN+SOC single point with band energies (16 atoms, 24 k-points, with a search for the band edges over many further k-points): 11 s on 16 vCPUs (AMD EPYC)."]}}